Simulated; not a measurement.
{"formula": "CsFe2PuCl8", "space_group": "C2", "property": "band gap", "method": {"name": "HSE06, without phonons or spin–orbit coupling", "program": "dft", "known_error": "We have no test on such magnets, and in our tests on four magnetic dioxides of actinides HSE06 missed the measured gap by 0.3 eV on average."}, "notes": ["Excitations within a partly filled d shell can absorb light far below this gap.", "Spin–orbit coupling, which is left out, splits a partly filled f shell, and may change this gap markedly.", "Coordinates of k are in the reciprocal axes of the conventional cell.", "The remaining notes are on the crystal's structure and ground state.", "A partly filled 5f shell has several states in r²SCAN, and a calculation can end in one that is up to 0.1 eV per atom above the lowest, with another gap and another ranking of the magnetic orders.", "r²SCAN puts the filled 5f levels of plutonium too high and the empty ones too low, so the real gap may be much wider than r²SCAN's, as it was by 1.5 to 2 eV in our tests of three dioxides.", "r²SCAN+U+rVV10 can choose the wrong magnetic order, or give one to a crystal that really has none.", "With a U, an order of the d orbitals can distort a crystal far more than it really does."], "caution": "The crystal's structure or ground state is in some doubt; see the notes after the results.", "structure": {"cell": {"a": 10.172, "b": 7.199, "c": 10.081, "beta": 99.58}, "sites": [["Cs", "2a", 0, 0, 0], ["Fe", "4c", 0.1111, 0.4896, 0.2769], ["Pu", "2b", 0, 0.9929, 0.5], ["Cl", "4c", 0.0328, 0.7451, 0.7099], ["Cl", "4c", 0.0408, 0.2396, 0.709], ["Cl", "4c", 0.1752, 0.4694, 0.0767], ["Cl", "4c", 0.2324, 0.4877, 0.4958]], "relaxed_in": "r²SCAN+U+rVV10 (U = 2.5 eV on Fe)", "starting_structure": "a calculated one from the Alexandria database"}, "values": {"band_gap_eV": 2.97, "gap_type": "direct", "valence_top_at": "zone-boundary point k = (0.5, 0.5, −0.5)", "conduction_bottom_at": "zone-boundary point k = (0.5, 0.5, −0.5)", "least_direct_gap_eV": 2.97, "band_gap_with_spin_orbit_eV": null, "sizes_of_the_largest_moments_within_atomic_spheres_μB": {"Pu": 4.7, "Fe": 3.46}}, "ground_state": {"method": "r²SCAN+U+rVV10", "program": "dft", "energy_above_hull_meV_per_atom": 108, "band_gap_eV": 1.13, "band_gap_with_spin_orbit_eV": 0.98, "magnetic_order": "ferrimagnetic", "kind_of_order_is_decided_in_this_method": false}, "notes_on_the_results": {"notes": ["Both edges belong to the minority spin.", "HSE06 with spin–orbit coupling isn't set up here for magnets. The change that the coupling makes in r²SCAN+U+rVV10 would leave a gap of 2.82 eV, but what it does to this partly filled shell there needn't hold in HSE06.", "The remaining notes are on the crystal's structure and ground state.", "The crystal's relaxation began in space group C2/m with 12 atoms in the primitive cell, and didn't keep that symmetry.", "The ground state's moments on plutonium are the spins alone, without the orbital moments that spin–orbit coupling brings. The real moments on plutonium, and their order, may be quite different, or they may vanish.", "The magnetic order is undecided, since the lowest states are too close to rank with confidence.", "A run with spin–orbit coupling can settle in several states, so it was started both afresh and from the saved density of a run without the coupling. The start from the density gives the values with the coupling, since it ended 42 meV per Pu atom below the fresh start, which had a gap of 0.91 eV. These starts can't rule out a still lower state. Each run that read the density was on the DFT code, and its time includes a repeat of the run that saved it."]}, "run_times": {"this_property": ["HSE06 single point with band energies, 2 runs (12 atoms, 24 k-points, bands at 2 k-points, spin-polarised): 6.1 to 21 min each on 16 vCPUs (Intel Xeon).", "PBEsol+U single point, 2 runs (12 atoms, 9 k-points, spin-polarised): 17 s to 2.2 min each on 4 vCPUs (Intel Xeon).", "PBEsol+U search for the lowest filling of the orbitals (12 atoms, 9 k-points, spin-polarised, light settings): 58 s on 4 vCPUs (Intel Xeon).", "Together these used 7.5 vCPU-hours."]}}